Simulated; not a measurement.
{"formula": "PrPtSn", "space_group": "P-62m", "property": "electric field gradients and quadrupole couplings", "method": {"name": "r²SCAN", "program": "our DFT code", "known_error": "These runs use's own PAW data, which differ from the ground state's."}, "notes": ["The gradients are for atoms at rest. Vzz is the tensor's principal value of largest size. A site's number counts its element's sites in the structure's order.", "Spin–orbit coupling is left out, which can move the gradients at and beside Pt and Sn. In our tests it moved some heavy elements' by next to nothing, and Bi's in Bi₂Se₃ by over half.", "In our tests on five metals of lanthanides with 4f in the core, each relaxed in both codes, our DFT code's and VASP's gradients at atoms other than the lanthanide and Pt differed by up to a quarter, and small ones and their asymmetries by more.", "The remaining notes are on the crystal's structure and ground state.", "Pr is calculated as trivalent, with its 4f electrons held in the core, so their moment and levels are left out. Its PAW file is pslibrary's, regenerated with an added f projector that was set by agreement with VASP.", "The ground state's values with spin–orbit coupling are our DFT code's without it, plus the changes that VASP finds in r²SCAN, since our DFT code can't add it with our PAW files that hold 4f electrons in the core."], "caution": "Some of these results are doubtful; see the notes after them.", "structure": {"cell": {"a": 7.642, "c": 4.158}, "sites": [["Pr", "3f", 0.4108, 0, 0], ["Pt", "1a", 0, 0, 0], ["Pt", "2d", "1/3", "2/3", 0.5], ["Sn", "3g", 0.7488, 0, 0.5]], "relaxed_in": "r²SCAN", "starting_structure": "a calculated one from the Materials Project"}, "values": {"sites": {"Pr": {"Vzz_1e21_V_per_m2": null}, "Pt1": {"Vzz_1e21_V_per_m2": 4.23, "asymmetry": 0.0, "Vzz_axis": "along c"}, "Pt2": {"Vzz_1e21_V_per_m2": 33.9, "asymmetry": 0.0, "Vzz_axis": "along c"}, "Sn": {"Vzz_1e21_V_per_m2": 8.11, "asymmetry": 0.21}}}, "ground_state": {"method": "r²SCAN", "program": "our DFT code", "energy_above_hull_meV_per_atom": 0, "magnetic_order_without_4f_moments": "none"}, "notes_on_the_results": {"notes": ["In 10²¹ V/m², Vzz comes out as +3.96 (asymmetry 0.62) at Pr. That isn't given as a value, since the 4f electrons are frozen as a round shell, which leaves out their own gradient.", "By Löwdin's projections in our DFT code, Pt1's d orbitals hold 8.97 electrons, and dxy + dx²−y² − (dxz + dyz)/2 − dz² is +0.10, with z along the axis of Vzz; Pt2's d orbitals hold 9.06 electrons, and dxy + dx²−y² − (dxz + dyz)/2 − dz² is +0.02, with z along the axis of Vzz. These counts move charge from anions to cations, so they compare only between sites with like neighbours, and to about 0.03 electron. A positive imbalance makes Vzz more positive, but uneven p orbitals, which aren't counted, often outweigh it.", "The gradient at Pt1 and Pt2 is what is left of large parts that cancel.", "At Sn, a coarser mesh of k-points may change the gradient by up to a quarter, or by 0.04 × 10²¹ V/m² where it is small.", "We haven't compared a gradient at Pt1 and Pt2 with measurement, so the known error doesn't cover it."]}, "run_times": {"this_property": ["Our DFT code, r²SCAN single point with electric field gradients (9 atoms, 2,420 k-points): 2.7 min on 4 vCPUs (Intel Xeon).", "Our DFT code, r²SCAN single point with electric field gradients on a coarser k-mesh as a check (9 atoms, 1,215 k-points): 1.8 min on 4 vCPUs (Intel Xeon).", "Our DFT code, r²SCAN single point (9 atoms, 588 k-points): 46 s on 4 vCPUs (AMD EPYC).", "Together these used 21 vCPU-minutes."]}}